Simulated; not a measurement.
{"material": "amorphous Ge₄₈Se₅₂", "family": "selector and phase-change alloys", "design": {"base": "Ge", "second": "Se", "second_percent": 52, "third": null, "third_percent": 0, "fourth": null, "fourth_percent": 0}, "nominal_atomic_percent": {"Ge": 48.0, "Se": 52.0}, "method": "One cell of this glass, which learned potentials quenched from the melt and DFT then relaxed. One cell's values scatter about the glass's. The melts were cooled under a load, which was chosen to bring six trial glasses near their measured densities. So fast a quench leaves more disorder than a real glass has, and the composition may really crystallise or unmix. VASP then calculated the cells in r²SCAN+rVV10 at one k-point, without spin. A cell counts as relaxed if no force is over 0.15 eV/Å. A learned potential proposes how the ions follow a strain or a field, and directions in which it slides are pinned. That can leave one cell's modulus a fifth too high. The moduli are Voigt's averages, an upper bound. Neighbours are counted within 0.4 Å of the sum of their covalent radii but not across four-membered rings, and their means are over the atoms. The mean bond length averages each kind of bond's median. The formation energy is from the elements' crystals and molecules, whose runs had their own cutoff and k-meshes, with no correction. The electrons' responses are plain r²SCAN's. The spectrum is of independent electrons on a finer mesh, with the empty bands raised by HSE06's shift. Tauc's line is fitted where α is 100,000 to 400,000 per cm. The index is at 1550 nm, from that spectrum alone. The index leaves out the defects' absorption, below the Tauc gap or under 0.25 eV in r²SCAN. A nearly gapless cell's index can be a fifth from the others'.", "check_against_measurements": {"summary": "Against measurements on chalcogenide films and glasses, this method's mean error, and its root-mean-square error in a change, were: density 3% low and 4% (32 cases, and 1 with no value); Young's modulus 14% low and 20% (32 cases); index 7% high and 11% (18 cases); dielectric constant κ 4% high and 24% (8 cases, and 2 with no value); Tauc gap 22% low and 29% (27 cases). Over amorphous materials of all sorts, they were 1% high and 2% for 50 bond lengths, and 1% high and 13% for 53 coordination numbers. Between like materials the Tauc gap did no better than predicting no change. There were too few cases to judge dielectric constant κ. No formation energy or thermal conductivity was compared.", "properties": {"density": {"bar": "met", "least_change_taken_as_resolved": "10%"}, "Young's modulus": {"bar": "missed, with an error in a change of 20%, against a bar of 13% and 44% for predicting no change", "least_change_taken_as_resolved": "22%"}, "refractive index": {"bar": "missed, with an error in a change of 11%, against a bar of 3.5% and 22% for predicting no change", "least_change_taken_as_resolved": "13%"}, "mean bond length": {"bar": "missed, with an error in a change of 2.7% among films, against a bar of 2% and 22% for predicting no change", "least_change_taken_as_resolved": "4%"}, "mean coordination number": {"bar": "missed, with an error in a change of 13% (15% among films), against a bar of 10% and 69% for predicting no change", "least_change_taken_as_resolved": "17%"}}, "failed": {"Tauc gap, between like materials": "an error in a change of 29%, against a bar of 9% and 24% for predicting no change"}}, "atoms_in_the_cell": {"Ge": 48, "Se": 52}, "density_g_per_cm3": 4.836, "youngs_modulus_gpa": 28.562, "mean_coordination": 2.96, "mean_bond_length_angstrom": 2.517, "formation_energy_ev_per_atom": -0.136, "refractive_index": 3.494, "tauc_gap_ev": 1.133, "bulk_modulus_gpa": 23.324, "shear_modulus_gpa": 11.02, "hse06_gap_between_levels_at_gamma_ev": 0.478, "failures": ["It gave no response to a field. Its gap in r²SCAN is under 0.25 eV, which is too narrow for a finite field."], "structure_from_the_learned_potential": {"cubic_cell_side_angstrom": 13.779, "positions_angstrom": {"Ge": [[3.757, 12.737, 5.897], [4.328, 6.8, 4.93], [7.046, 5.199, 1.707], [12.02, 12.693, 1.925], [1.606, 11.202, 9.572], [10.097, 11.856, 10.53], [10.601, 10.598, 2.352], [2.386, 5.88, 11.593], [2.726, 9.038, 13.269], [7.919, 10.753, 11.008], [7.712, 8.036, 4.584], [9.035, 3.473, 4.405], [7.133, 7.673, 13.2], [12.345, 4.952, 7.517], [11.81, 2.321, 10.175], [1.453, 3.547, 8.879], [5.751, 4.72, 9.933], [8.654, 11.85, 6.169], [6.089, 5.22, 6.488], [13.424, 4.105, 10.467], [8.13, 2.949, 8.178], [11.541, 8.609, 6.287], [13.647, 0.625, 7.775], [7.451, 1.679, 1.787], [1.284, 5.02, 3.578], [11.163, 0.907, 5.216], [2.173, 1.632, 3.46], [12.059, 9.246, 3.838], [4.454, 13.048, 13.497], [8.171, 9.977, 2.837], [5.461, 13.03, 9.134], [9.462, 7.36, 0.276], [11.774, 11.149, 7.709], [10.448, 4.322, 1.119], [10.333, 13.549, 12.31], [3.041, 13.31, 9.774], [8.542, 6.672, 8.852], [6.907, 11.926, 12.998], [12.868, 2.738, 1.493], [12.877, 8.208, 13.679], [1.479, 8.326, 2.651], [4.46, 9.156, 10.088], [2.988, 12.532, 1.927], [5.391, 2.155, 11.706], [4.18, 5.042, 1.35], [0.572, 12.443, 2.919], [5.059, 11.046, 4.511], [13.755, 11.633, 11.772]], "Se": [[10.999, 12.107, 5.219], [8.712, 1.263, 5.421], [0.625, 0.337, 4.696], [4.961, 7.133, 2.639], [11.925, 10.326, 10.611], [0.613, 4.014, 6.738], [5.514, 3.25, 7.86], [4.163, 0.258, 3.581], [10.18, 13.0, 8.48], [8.543, 4.887, 6.537], [0.361, 11.976, 7.502], [6.903, 0.391, 10.649], [6.872, 9.847, 0.713], [8.264, 3.44, 0.21], [1.62, 8.07, 11.236], [3.72, 10.88, 11.856], [1.763, 5.71, 1.38], [1.453, 1.669, 1.265], [0.706, 4.398, 12.505], [8.336, 4.583, 10.205], [12.817, 7.468, 2.342], [3.049, 3.627, 4.387], [11.042, 2.919, 7.98], [8.775, 13.11, 0.266], [10.917, 5.852, 12.981], [5.296, 1.638, 0.413], [8.396, 8.426, 11.135], [10.71, 9.527, 0.14], [11.521, 6.178, 5.708], [9.37, 6.249, 2.48], [13.266, 0.484, 10.264], [11.146, 1.058, 2.57], [2.38, 1.351, 8.166], [3.175, 10.01, 8.169], [3.191, 0.782, 11.831], [1.561, 7.035, 4.866], [12.47, 13.358, 13.396], [7.232, 11.973, 3.751], [3.86, 10.381, 2.557], [10.027, 2.052, 11.689], [5.598, 8.996, 5.681], [4.429, 5.959, 12.761], [6.456, 10.779, 9.116], [9.076, 9.195, 6.378], [12.656, 6.147, 9.522], [13.009, 3.881, 3.685], [5.859, 13.637, 6.881], [0.429, 10.364, 4.199], [0.593, 10.338, 0.144], [6.684, 3.598, 3.582], [2.959, 5.305, 9.322], [6.075, 6.857, 8.415]]}}, "structure_relaxed_by_dft": {"cubic_cell_side_angstrom": 13.763, "positions_angstrom": {"Ge": [[3.793, 12.766, 5.843], [4.3, 6.875, 5.05], [7.011, 5.123, 1.692], [12.012, 12.636, 1.903], [1.618, 11.129, 9.548], [10.144, 11.945, 10.483], [10.597, 10.551, 2.338], [2.337, 5.889, 11.599], [2.694, 9.051, 13.299], [7.971, 10.803, 10.922], [7.782, 8.083, 4.725], [9.031, 3.519, 4.509], [7.092, 7.721, 12.941], [12.278, 4.981, 7.461], [11.732, 2.368, 10.131], [1.377, 3.52, 8.908], [5.709, 4.797, 10.143], [8.684, 12.07, 6.066], [5.692, 4.849, 6.637], [13.3, 4.187, 10.452], [8.098, 2.886, 8.418], [11.608, 8.49, 6.274], [13.594, 0.63, 7.766], [7.506, 1.576, 1.965], [1.255, 4.939, 3.601], [11.312, 1.007, 5.184], [2.18, 1.571, 3.341], [12.061, 9.196, 3.816], [4.538, 13.001, 13.447], [8.169, 9.967, 2.848], [5.476, 13.058, 9.056], [9.339, 7.344, 0.249], [11.741, 11.175, 7.537], [10.49, 4.369, 1.23], [10.284, 13.587, 12.296], [3.054, 13.292, 9.754], [8.447, 6.624, 8.694], [6.912, 11.867, 12.967], [12.852, 2.718, 1.434], [12.787, 8.164, 13.595], [1.469, 8.225, 2.623], [4.52, 9.175, 10.038], [3.062, 12.418, 1.855], [5.562, 2.172, 11.729], [4.147, 4.963, 1.444], [0.607, 12.329, 2.788], [5.111, 11.073, 4.497], [0.029, 11.74, 11.764]], "Se": [[11.094, 12.217, 5.158], [8.832, 1.24, 5.427], [0.684, 0.222, 4.584], [4.975, 7.044, 2.736], [11.941, 10.41, 10.653], [0.577, 4.014, 6.729], [5.482, 3.024, 8.366], [4.196, 0.21, 3.462], [10.189, 13.042, 8.382], [8.223, 4.781, 6.614], [0.396, 11.983, 7.493], [6.977, 0.364, 10.604], [6.858, 9.788, 0.65], [8.341, 3.326, 0.343], [1.654, 8.119, 11.218], [3.7, 10.919, 11.892], [1.75, 5.654, 1.413], [1.45, 1.656, 1.145], [0.6, 4.48, 12.497], [8.334, 4.678, 10.275], [12.79, 7.445, 2.281], [3.051, 3.523, 4.348], [10.95, 2.993, 7.938], [8.73, 13.104, 0.272], [10.854, 5.834, 12.989], [5.415, 1.55, 0.433], [8.552, 8.499, 11.027], [10.65, 9.515, 0.111], [11.319, 6.097, 5.642], [9.238, 6.288, 2.477], [13.236, 0.556, 10.26], [11.16, 1.034, 2.548], [2.327, 1.343, 8.139], [3.24, 10.061, 8.091], [3.356, 0.816, 11.817], [1.51, 6.966, 4.864], [12.423, 13.351, 13.386], [7.214, 12.025, 3.623], [3.895, 10.296, 2.566], [9.992, 2.118, 11.708], [5.675, 9.101, 5.734], [4.335, 5.946, 12.847], [6.446, 10.779, 9.069], [9.176, 9.347, 6.392], [12.63, 6.241, 9.439], [12.967, 3.792, 3.683], [5.944, 13.64, 6.805], [0.459, 10.344, 4.183], [0.51, 10.334, 0.102], [6.684, 3.543, 3.608], [2.908, 5.285, 9.332], [5.935, 6.784, 8.338]]}}, "run_times": ["melt and quench on a learned NEP in LAMMPS, and an anneal on PET-MAD-S 1.6, 6 runs (100 atoms): 841 to 1,242 s each on 4 vCPUs (AMD EPYC, Intel Xeon).", "r²SCAN+rVV10 relaxation in VASP, 6 runs (100 atoms): 510 to 1,017 s each on 16 vCPUs (AMD EPYC, Intel Xeon).", "r²SCAN response to a field in VASP, 3 runs (100 atoms): 1,156 to 1,528 s each on 16 vCPUs (AMD EPYC, Intel Xeon).", "r²SCAN+rVV10 force constants in VASP, 3 runs (100 atoms): 444 to 748 s each on 16 vCPUs (AMD EPYC).", "r²SCAN+rVV10 elastic constants in VASP, 6 runs (100 atoms): 583 to 904 s each on 16 vCPUs (AMD EPYC, Intel Xeon).", "HSE06 levels in VASP, 4 runs (100 atoms): 135 to 229 s each on 16 vCPUs (AMD EPYC, Intel Xeon).", "r²SCAN optical spectrum in VASP, 4 runs (100 atoms): 331 to 587 s each on 16 vCPUs (AMD EPYC, Intel Xeon).", "r²SCAN response to a field in VASP, with no result: 46 s on 16 vCPUs (Intel Xeon)."]}